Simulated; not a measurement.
{"formula": "Mg2Cd2TeSe3", "space_group": "C2", "property": "point defect", "of": {"defect": "N on Te's site"}, "method": {"name": "r²SCAN+rVV10 supercell at one k-point, searched from several starting structures in PBEsol, corrected for its size, and set against HSE06's band edges", "program": "VASP 6.6.1, with our DFT code for the band edges and the permittivity, and pydefect 0.10.1 for the correction", "known_error": "Twenty-four acceptors' levels were 0.26 eV from measured ones on average, and mostly too deep, and localised holes were up to 0.8 eV too deep; formation energies were 0.5 eV off for Schottky and Frenkel pairs, nearly all in halides, and a like calculation of neutral oxygen vacancies was 0.8 eV off."}, "notes": ["Charges from +1 to −1 were calculated, in a supercell of 48 atoms whose images lie 11.5 Å apart. There, at one mean-value k-point, away from Γ, VASP relaxed nine defect structures with PBEsol, and then, with r²SCAN+rVV10, the best at each charge that the defect held. A relaxation stops, often at its first step in the second functional, once it is predicted to gain under 4 meV more in the first or 8 meV in the second, and that gain is counted. One that runs out of steps may have up to 50 meV left. The size correction (after Kumagai and Oba) uses a static permittivity of 8.2 to 8.3 by axis.", "N₂ is taken as no richer than at 1000 K and 1 bar, and all else is at 0 K.", "Only the nearest neighbours are listed, so longer bonds may be left out.", "The remaining notes are on the crystal's structure and ground state.", "The gap in r²SCAN+rVV10 is typically 20 to 30% too narrow, by our tests.", "With spin–orbit coupling a gap in r²SCAN+rVV10 is usually too narrow, so it needn't be nearer the real one than the gap without."], "caution": "Some of these results are doubtful; see the notes after them.", "values": {"host_band_gap_eV": 2.38, "stable_charges": [0, -1], "further_charges_may_be_stable": true, "transition_levels": [{"charges": "0/-1", "above_valence_band_eV": 0.38, "below_conduction_band_eV": 2.01}], "formation_energy_with_fermi_level_at_valence_band_top_eV": {"+1": 3.41, "0": 3.13, "-1": 3.5}, "formation_energy_with_fermi_level_in_mid_gap_eV": 2.31, "growth_for_these_energies": {"favours_the_defect": "most", "chemical_potentials_from_elements_at_0_K_eV": {"N": -1.03, "Te": -1.03}, "in_equilibrium_with": ["the phases into which the crystal would decompose, in its place", "elemental Cd", "N₂ gas at 1000 K and 1 bar", "solid CdTe from the Materials Project"]}, "unpaired_electrons": {"0": 1, "-1": 0}}, "structure": {"cell": {"a": 13.672, "b": 6.128, "c": 6.129, "beta": 116.44}, "sites": [["Mg", "4c", 0.132, 0, 0.3975], ["Cd", "4c", 0.128, 0.4753, 0.8691], ["Te", "2a", 0, 0.7496, 0], ["Se", "2b", 0, 0.2245, 0.5], ["Se", "4c", 0.25, 0.2359, 0.2595]], "relaxed_in": "r²SCAN+rVV10", "starting_structure": "a calculated one from the Open Quantum Materials Database"}, "ground_state": {"method": "r²SCAN+rVV10", "program": "our DFT code", "energy_above_hull_meV_per_atom": 49, "magnetic_order": "none"}, "notes_on_the_results": {"notes": ["Aligned by the mean electrostatic potential, HSE06's valence-band top lies 0.28 eV below r²SCAN+rVV10's, and its conduction-band bottom 0.14 eV above r²SCAN+rVV10's, whose gap is 1.96 eV with the supercell's settings. These values leave out spin–orbit coupling, which narrows the ground state's gap by 0.15 eV. Unless it is said below, a deep level stays put while those edges move, so its depth changes by that edge's shift.", "At the level (0/−1) the hole is localised on a single N (one with 2 Cd and 2 Mg neighbours), though it is at the point of spreading. Its energy is taken from the orbital that it empties, in the distorted cell with that orbital filled, since r²SCAN would spread it out, and moves with the valence-band top from r²SCAN to HSE06. In our tests holes that spread this far over their neighbours came out 0.2 to 0.3 eV too deep in a cell of the usual size. It isn't known whether the defect can turn positive, since no starting structure put a second hole into the first one's distortion.", "At a charge of −1, it has 2 Mg at 2.03 Å and 2 Cd at 2.20 Å, where Te had 2 Mg at 2.76 Å and 2 Cd at 2.79 Å. At a charge of 0 the defect has the localised hole. 48% of its orbital is on one N, with 15% in all on two Se and 14% in all on two Cd nearby. The N's 2 bonds to Mg, of 2.03 Å, lengthen by 0.07 Å, and its 2 bonds to Cd, of 2.20 Å, lengthen by between 0.07 and 0.22 Å.", "At a charge of +1 it or the atoms near it can rearrange, but the best such structure that was found misses being stable by 0.28 eV where it comes nearest: it has 2 Mg at 1.98 to 2.02 Å and 2 Cd at 2.19 Å, where Te had 2 Mg at 2.76 Å and 2 Cd at 2.79 Å, and 2 Se atoms have moved 0.8 to 1.1 Å off their sites, and two Se have formed a bond of 2.44 Å.", "These energies put the crystal 49 meV per atom above its competing phases of other formulas, so it is taken as level with them, which narrows the chemical potentials' range or fixes them.", "The following capture's numbers are only for information, and aren't settled, since the carrier is loosely trapped, and in GaN such a one's emission came out 0.8 eV too low. At a charge of 0 the defect can capture an electron from the conduction-band bottom, which frees 2.01 eV. The atoms then move, by 3.7 amu^½ Å in mass-weighted distance, and give 0.48 eV to phonons, so the emission peaks at 1.52 eV. Of that relaxation, 0.12 eV is the correction for the cell's size, mostly for the ions' polarisation beyond it. The motion and its forces are only those within the cell. By the forces that set off that motion, the phonons' mean energy is 28 meV, and so the Huang–Rhys factor is 17. That makes the band 0.28 eV wide at half its height in the cold, and 0.39 eV at 300 K. The two states' parabolas cross 1.2 eV up, which is the classical barrier to capture without light. Any error in HSE06's gap passes into these energies."]}, "run_times": {"this_property": ["Our DFT code, r²SCAN single point, 2 runs (8 atoms): 8 s (36 k-points) and 30 s (200 k-points) on 4 vCPUs.", "Our DFT code, r²SCAN single point with band energies (8 atoms, 36 k-points, bands at 106 k-points): 9 s on 16 vCPUs (AMD EPYC).", "Our DFT code, r²SCAN single point with band energies, 2 runs (8 atoms): 8 s (75 k-points, bands at 4 k-points) and 13 s (36 k-points, bands at 5 k-points) on 4 vCPUs.", "Our DFT code, HSE06 single point (8 atoms, 48 k-points): 44 s on 16 vCPUs (AMD EPYC).", "Our DFT code, r²SCAN DFPT Γ-point phonons, permittivity and Born charges with their ground state (8 atoms, 72 k-points, 7×7×7 k-mesh for the density and further k-points of its own for the field's response): 2.6 min on 16 vCPUs (AMD EPYC).", "pydefect, finite-size charge corrections, 15 runs: 2 to 4 s each on 4 vCPUs (AMD EPYC), summing to 46 s.", "Its runs, timed or not, include those on the perfect crystal, and any on an element, but not those behind its hull of competing phases."]}}